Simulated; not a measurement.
{"formula": "AlTe", "space_group": "C2/m", "property": "refractive index and optical absorption", "method": {"name": "r²SCAN+rVV10 by independent particles, moved to HSE06's gap, without excitons, local fields, phonons or spin–orbit coupling", "program": "dft", "known_error": "In our tests on 54 crystals with direct gaps over 1.2 eV, it missed the refractive index measured below the gap by 3% on average, while Abbe numbers were about a quarter too high, and absorption near the edge was often only half the measured."}, "notes": ["Local fields would lower the index and the absorption most for light polarised perpendicular to its layers. In our tests on four layered semiconductors, that index less the one within the layers was 0.2 to 0.6 too high, so a large birefringence may be half the real one, and a small one many times too small or of the wrong sign. If p, d or f levels of Te form a band edge, spin–orbit coupling mixes them, which can brighten a weak or forbidden transition, though not one that parity forbids, and can shrink the spread between polarisations.", "The onsets share the error of HSE06's gap. In our tests on 150 semiconductors to which it gave 1 to 4 eV, HSE06 missed the measured gap by 0.3 eV on average, and was up to about 1 eV too narrow in ionic ones.", "Coordinates of k are in the reciprocal axes of the conventional cell.", "The remaining notes are on the crystal's structure and ground state.", "Without spin–orbit coupling, a narrow gap in r²SCAN+rVV10 of a compound of Sb, Te, Hg or Tl can be too wide as well as too narrow."], "caution": "Some of these results are doubtful; see the notes after them.", "values": {"refractive_index_at_long_wavelengths": 2.61, "electronic_permittivity": 6.82, "refractive_index_at_589_nm": 2.88, "refractive_index_at_589_nm_by_polarisation": {"perpendicular to the ab plane": 2.76, "along b": 2.92, "along a": 2.97}, "birefringence_at_long_wavelengths": 0.122, "birefringence_at_589_nm": 0.209, "abbe_number": null, "onset_of_direct_absorption_at_1_per_μm_eV": 2.31, "onset_above_band_gap_eV": 0.79, "onset_of_direct_absorption_at_10_per_μm_eV": 3.19, "direct_absorption_at_589_nm_per_μm": 0.59, "efficiency_of_an_ideal_solar_cell_0.5_μm_thick_by_direct_absorption_percent": 11.3}, "structure": {"cell": {"a": 10.295, "b": 4.07, "c": 6.592, "beta": 102.91}, "sites": [["Al", "4i", 0.1136, 0, 0.4533], ["Te", "4i", 0.3283, 0, 0.7763]], "relaxed_in": "r²SCAN+rVV10", "starting_structure": "a calculated one from the Alexandria database"}, "ground_state": {"method": "r²SCAN+rVV10", "program": "dft", "energy_above_hull_meV_per_atom": 66, "magnetic_order": "none"}, "notes_on_the_results": {"notes": ["Every transition is moved up by 0.31 eV, which makes the least direct gap 1.90 eV, as in HSE06. The band gap in HSE06 is 1.53 eV, and without phonons nothing is absorbed between the two.", "The transition across r²SCAN+rVV10's least direct gap, at the zone-boundary point k = (1, 0, 0), is forbidden or nearly so: its Kane energy 2|p|²/m is under 0.01 eV. The first transition at that point whose mean Kane energy is 1 eV or more lies 1.35 eV higher.", "Direct absorption that is under 1 per μm, but can still matter in a thick piece, begins at the least direct gap of 1.90 eV.", "Some polarisation reaches 1 per μm at 2.03 eV, and at 3.03 eV all of them do, a spread of 1.00 eV. The first polarisation lies at 15° from a and the last along b, 90° apart.", "Up to 9 eV, the mean ε₂, smoothed by 0.1 eV, has a peak of 17 at 4.6 eV.", "Light of 589 nm lies above the direct gap, so the index there is the real part of a complex one, which we haven't tested and which can change fast with the wavelength. The mean index rises by 0.2059 from 656 to 486 nm, for an Abbe number of 9.2, which doesn't count, since the crystal absorbs at or near those wavelengths.", "Sunlight (AM1.5G) offers 28.1 mA/cm² above the band gap of 1.53 eV, of which a film 500 nm thick on a mirror, with no reflection at its front, absorbs 10.2 by direct transitions. With only the radiative loss of a perfect absorber with that gap, a film's efficiency would be 11.3%. With so indirect a gap a real film also absorbs with a phonon's help, as silicon does, and could be far more efficient.", "Spin–orbit coupling, which is left out, narrows the least direct gap by 0.06 eV, and may move the onsets by as much.", "The remaining notes are on the crystal's structure and ground state.", "The crystal's relaxation began in space group P-1 with 4 atoms in the primitive cell, and ended within 0.03 Å of the higher symmetry of space group C2/m.", "Another structure of this formula, one built by analogy with a form of GaTe, in space group C2/m too but with its atoms arranged differently, lies 63 meV per atom below the crystal."]}, "run_times": {"this_property": ["HSE06 single point with band energies (4 atoms, 120 k-points, bands at 3 k-points): 13 s on 16 vCPUs (Intel Xeon).", "r²SCAN+rVV10 single point with independent-particle optics (4 atoms, 140 k-points, 43 bands, k·p interpolation between the k-points): 51 s on 4 vCPUs (Intel Xeon).", "r²SCAN+rVV10 single point with independent-particle optics (4 atoms, 140 k-points, 1 k-point for the optics, 9 empty bands): 17 s on 4 vCPUs (Intel Xeon).", "Together these used 8.0 vCPU-minutes."]}}